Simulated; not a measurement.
{"material": "amorphous SiO₂/largely crystalline HfO₂ with an oxide layer of 50% Al and 50% Ge", "family": "dipole layers between amorphous silica and largely crystalline hafnia", "design": {"dopant": "Ge", "codopant": "Al", "share": 50}, "added_cations_1e14_per_cm2": {"Al": 3.63, "Ge": 3.63}, "method": "Learned potentials made this structure. NEP89 quenched the two films, and PET-MAD relaxed them, and then, with every mass set to 25 u, melted the middle of the stack at 5000 K, held it at 3200 K for 4.5 ps, cooled it to 1400 K in 9 ps and then to 100 K, and relaxed it. r²SCAN at 500 eV (PAW, Γ point, dipole correction) then relaxed it for up to 12 steps, towards 0.12 eV/Å. Atoms tagged 0 stayed where the potentials put them, and those tagged 2 moved as one body. The undoped stacks' and crystalline oxides' values were calculated beforehand in the DFT code, with the same PAW files. A threshold shift is the vacuum step of a blank, which is the same stack with a layer of HfO₂, less this stack's.", "check_against_measurements": "This method missed its check: for six elements, differences between mean shifts were 0.32 V off, where 0.25 was allowed and predicting no change gives 0.44. That supports a large change's direction, and not its size. The other quantities are unchecked. Measured with Al alone, in other stacks: +40 mV for each 10¹⁴/cm² (Suarez-Segovia et al., IEEE Electron Device Letters), and +0.12 V for 0.56 nm of its oxide (Zheng et al., IEEE Transactions on Electron Devices, 2022). No measured shift was compared for Ge.", "limits": "There is no silicon channel, gate metal or fixed charge, and the layer was put at the interface by hand. The potentials have no explicit long-range electrostatics. PET-MAD's energies favour large dipoles more than r²SCAN's do, so it probably exaggerates differences between layers. The slab's free faces can set its gap. The melt's height is fixed by an assumed volume for each oxide, which the added thickness mostly repeats.", "note": "This is one small glass. Its step scatters from glass to glass by 0.6 to 1.2 V, depending on the layer, so only the mean of many is a prediction. A state's shares are as the DFT code divides it among the atoms, and another division would give other shares.", "zero_of_the_shifts": "The blank only adds HfO₂ to HfO₂, which should shift nothing, yet its vacuum step lies 0.26 ± 0.05 V from that of the stack with no layer, for an unknown cause. So the zero of these shifts is unsure by about that much, and those from the blank were mostly more negative than the measured ones.", "threshold_shift_of_all_cells_V": {"mean": 0.237, "standard_error": 0.084, "cells": 124, "mean_from_the_stack_with_no_layer": 0.502}, "r2SCAN": {"vacuum_step_hafnia_less_silica_eV": -0.611, "slab_gap_eV": 3.426, "highest_filled_state_shares": {"O": 0.94, "Si": 0.0, "Hf": 0.05, "Al": 0.01, "Ge": 0.0}, "lowest_empty_state_shares": {"O": 0.58, "Si": 0.04, "Hf": 0.03, "Al": 0.07, "Ge": 0.29}, "threshold_shift_V": -0.728, "largest_force_left_eV_per_angstrom": 0.054, "dopants": {"Al": {"effective_coordination_number": 3.99, "oxygen_bond_angstrom": 1.788, "share_of_its_oxygens_on_Si": 0.38, "share_of_its_oxygens_on_Hf": 0.38}, "Ge": {"effective_coordination_number": 3.74, "oxygen_bond_angstrom": 1.745, "share_of_its_oxygens_on_Si": 0.08, "share_of_its_oxygens_on_Hf": 0.46}}, "Si_O_Si_bridges": 45, "oxygens_on_one_Si": 6, "O_O_bonds": 0}, "structure_from_the_learned_potentials": {"cell_angstrom": [10.5, 10.5, 29.0], "elements": "O Si O O O O Si O O O Si O O O Si O O Si O Si O Si O O O Si O Si Si O Si Si O O O O Si O O O O O Si O O O O O Si Si Si Si O O O O O O O O Si O O Si Si Si O O Si O Si O Hf O O O Hf Hf Hf O O O Hf Hf O O O Hf Hf O O Hf O O O O Hf O O Hf Hf Hf O O O O O O Hf O Hf O O O O O Hf O Hf Hf O Hf O Hf O O O O O O Hf O Hf O O O O O Hf Hf O O O O O O Al O Al O O O O Ge O Ge O O O Al Ge O O Ge O Al", "tags": "1010111101100101101110101000101111011100001000010010101001000001011011002222222111221221121211111221122211222111212121212121212122112212121112111111111111111111111111", "positions_angstrom": [[6.631, 2.946, 13.271], [9.276, 6.598, 8.839], [1.556, 10.28, 10.668], [2.996, 5.014, 5.122], [8.043, 1.996, 11.191], [8.972, 8.218, 12.474], [10.339, 4.612, 12.725], [10.031, 0.142, 12.506], [1.563, 6.036, 6.853], [8.4, 6.371, 10.17], [0.878, 0.737, 11.818], [9.256, 2.443, 7.407], [2.486, 1.594, 8.846], [7.222, 10.079, 12.852], [8.118, 1.306, 7.296], [8.468, 10.057, 10.527], [3.666, 5.879, 12.384], [5.619, 5.34, 8.393], [3.702, 1.15, 11.037], [2.856, 0.384, 9.873], [9.351, 3.262, 13.241], [3.418, 9.474, 7.376], [3.637, 3.181, 12.844], [8.483, 7.932, 8.321], [4.956, 0.872, 13.268], [4.455, 5.193, 5.825], [5.246, 6.572, 5.463], [1.819, 4.564, 6.189], [5.709, 10.179, 12.188], [4.248, 5.209, 7.483], [3.522, 1.594, 12.576], [0.9, 3.557, 10.299], [1.4, 4.533, 13.161], [10.335, 4.528, 11.097], [0.328, 7.123, 8.785], [6.434, 6.805, 11.986], [8.7, 9.746, 12.116], [2.366, 4.127, 10.746], [0.644, 3.569, 8.694], [4.739, 2.2, 7.539], [10.146, 8.079, 6.411], [4.772, 8.794, 6.8], [9.215, 7.366, 13.841], [6.522, 4.073, 7.874], [7.016, 1.912, 6.262], [3.622, 9.763, 8.979], [6.17, 6.789, 7.921], [6.01, 0.342, 10.743], [5.922, 2.996, 6.783], [5.887, 7.631, 6.547], [7.466, 0.816, 10.231], [8.675, 8.676, 6.895], [2.035, 1.031, 12.97], [8.685, 10.321, 6.944], [0.607, 2.12, 11.01], [0.257, 4.085, 6.086], [2.465, 3.141, 6.711], [9.595, 5.861, 13.358], [2.119, 8.528, 7.229], [7.323, 1.287, 8.71], [10.026, 3.853, 7.54], [3.101, 0.407, 6.643], [5.366, 3.873, 5.523], [7.067, 5.828, 10.914], [0.922, 7.451, 7.292], [7.861, 3.136, 12.307], [7.679, 4.519, 11.598], [9.201, 5.213, 7.94], [2.823, 4.522, 12.287], [5.778, 5.356, 9.984], [3.167, 1.871, 7.391], [7.318, 8.254, 6.057], [9.697, 2.356, 22.348], [8.342, 9.359, 23.809], [3.092, 5.855, 23.819], [8.342, 5.855, 23.81], [9.71, 5.854, 22.342], [7.041, 4.103, 23.448], [9.71, 9.357, 22.34], [9.441, 5.819, 20.184], [3.395, 9.571, 18.131], [6.902, 9.252, 19.924], [1.795, 7.605, 23.449], [7.047, 7.606, 23.44], [1.705, 6.139, 19.557], [8.284, 0.619, 21.858], [5.892, 2.358, 23.877], [0.112, 2.406, 18.407], [8.124, 7.556, 19.739], [3.034, 4.098, 21.868], [4.215, 7.332, 18.272], [1.788, 0.607, 23.456], [5.889, 5.765, 16.23], [1.538, 9.315, 19.875], [6.223, 0.52, 18.243], [1.284, 0.694, 18.047], [5.46, 9.116, 18.432], [0.64, 2.356, 23.878], [5.563, 4.103, 22.064], [5.262, 2.344, 18.383], [2.733, 4.134, 19.703], [4.458, 5.856, 22.346], [0.314, 4.103, 22.066], [5.902, 5.861, 23.868], [1.638, 2.312, 19.93], [9.427, 2.397, 20.165], [3.046, 7.608, 21.864], [5.562, 0.61, 22.064], [4.446, 2.357, 22.355], [1.326, 4.048, 18.223], [2.807, 0.638, 19.658], [4.164, 5.834, 20.273], [5.903, 9.354, 23.87], [5.118, 7.605, 14.26], [5.573, 7.607, 22.052], [7.874, 1.348, 14.985], [7.041, 0.608, 23.447], [6.843, 2.381, 19.869], [4.457, 9.357, 22.348], [0.009, 9.536, 18.549], [3.084, 2.358, 23.837], [2.922, 7.775, 19.757], [8.285, 4.097, 21.86], [8.054, 4.038, 19.776], [0.651, 5.859, 23.873], [3.596, 1.444, 17.75], [3.091, 9.359, 23.82], [4.188, 2.26, 20.152], [0.314, 0.61, 22.065], [3.033, 0.619, 21.869], [5.443, 5.808, 18.613], [3.354, 10.228, 15.35], [1.789, 4.103, 23.455], [8.334, 2.358, 23.828], [9.309, 4.112, 18.202], [0.325, 7.606, 22.055], [6.67, 4.016, 17.987], [8.297, 7.608, 21.855], [7.836, 0.577, 19.762], [0.104, 5.714, 18.363], [9.346, 9.382, 20.246], [0.65, 9.353, 23.871], [4.177, 4.181, 18.308], [9.652, 7.674, 18.334], [4.273, 9.375, 20.278], [4.712, 8.944, 12.11], [2.588, 0.062, 16.924], [0.602, 6.253, 16.533], [4.851, 7.197, 12.544], [2.753, 7.458, 15.275], [7.969, 7.372, 14.848], [6.912, 5.756, 19.994], [8.191, 4.167, 15.494], [1.091, 7.708, 15.78], [9.214, 0.604, 18.288], [9.027, 2.618, 15.221], [10.367, 2.373, 16.212], [5.525, 8.74, 16.315], [0.036, 8.071, 14.454], [6.236, 1.805, 14.479], [4.035, 8.634, 15.299], [5.648, 2.725, 15.908], [6.779, 7.468, 18.151], [6.62, 4.183, 16.214], [1.114, 9.152, 16.777], [6.408, 7.338, 15.544]]}, "structure_after_r2SCAN": {"cell_angstrom": [10.5, 10.5, 29.0], "elements": "O Si O O O O Si O O O Si O O O Si O O Si O Si O Si O O O Si O Si Si O Si Si O O O O Si O O O O O Si O O O O O Si Si Si Si O O O O O O O O Si O O Si Si Si O O Si O Si O Hf O O O Hf Hf Hf O O O Hf Hf O O O Hf Hf O O Hf O O O O Hf O O Hf Hf Hf O O O O O O Hf O Hf O O O O O Hf O Hf Hf O Hf O Hf O O O O O O Hf O Hf O O O O O Hf Hf O O O O O O Al O Al O O O O Ge O Ge O O O Al Ge O O Ge O Al", "tags": "1010111101100101101110101000101111011100001000010010101001000001011011002222222111221221121211111221122211222111212121212121212122112212121112111111111111111111111111", "positions_angstrom": [[6.714, 2.779, 13.222], [9.276, 6.598, 8.839], [1.555, 10.263, 10.658], [2.996, 5.014, 5.122], [8.134, 1.985, 11.121], [9.003, 8.198, 12.511], [10.362, 4.563, 12.702], [10.034, 0.127, 12.496], [1.563, 6.036, 6.853], [8.415, 6.34, 10.166], [0.886, 0.719, 11.816], [9.256, 2.443, 7.407], [2.486, 1.594, 8.846], [7.223, 10.052, 12.846], [8.118, 1.306, 7.296], [8.464, 10.011, 10.532], [3.701, 5.834, 12.333], [5.619, 5.34, 8.393], [3.713, 1.119, 11.032], [2.85, 0.379, 9.871], [9.407, 3.205, 13.184], [3.418, 9.474, 7.376], [3.662, 3.142, 12.823], [8.483, 7.932, 8.321], [4.953, 0.798, 13.25], [4.455, 5.193, 5.825], [5.246, 6.572, 5.463], [1.819, 4.564, 6.189], [5.715, 10.132, 12.163], [4.248, 5.209, 7.483], [3.538, 1.556, 12.573], [0.917, 3.536, 10.293], [1.426, 4.506, 13.132], [10.354, 4.512, 11.073], [0.328, 7.123, 8.785], [6.481, 6.788, 11.969], [8.71, 9.712, 12.124], [2.391, 4.091, 10.722], [0.644, 3.569, 8.694], [4.739, 2.2, 7.539], [10.146, 8.079, 6.411], [4.772, 8.794, 6.8], [9.248, 7.29, 13.844], [6.522, 4.073, 7.874], [7.016, 1.912, 6.262], [3.622, 9.763, 8.979], [6.17, 6.789, 7.921], [6.034, 0.353, 10.75], [5.922, 2.996, 6.783], [5.887, 7.631, 6.547], [7.496, 0.796, 10.228], [8.675, 8.676, 6.895], [2.048, 1.004, 12.964], [8.685, 10.321, 6.944], [0.631, 2.1, 11.002], [0.257, 4.085, 6.086], [2.465, 3.141, 6.711], [9.574, 5.793, 13.312], [2.119, 8.528, 7.229], [7.323, 1.287, 8.71], [10.026, 3.853, 7.54], [3.101, 0.407, 6.643], [5.366, 3.873, 5.523], [7.088, 5.788, 10.911], [0.922, 7.451, 7.292], [7.934, 3.083, 12.278], [7.662, 4.472, 11.606], [9.201, 5.213, 7.94], [2.85, 4.483, 12.264], [5.786, 5.346, 9.98], [3.167, 1.871, 7.391], [7.318, 8.254, 6.057], [9.672, 2.054, 22.307], [8.317, 9.058, 23.768], [3.066, 5.554, 23.777], [8.317, 5.553, 23.769], [9.685, 5.553, 22.3], [7.016, 3.801, 23.406], [9.685, 9.055, 22.298], [9.432, 5.522, 20.13], [3.421, 9.343, 18.08], [6.896, 8.969, 19.902], [1.77, 7.304, 23.407], [7.022, 7.304, 23.398], [1.694, 5.852, 19.501], [8.258, 0.318, 21.817], [5.867, 2.056, 23.835], [0.121, 2.116, 18.397], [8.122, 7.274, 19.692], [3.009, 3.796, 21.826], [4.209, 7.069, 18.256], [1.762, 0.306, 23.414], [5.919, 5.549, 16.145], [1.534, 9.025, 19.823], [6.216, 0.248, 18.212], [1.276, 0.407, 18.002], [5.453, 8.852, 18.427], [0.615, 2.054, 23.837], [5.538, 3.802, 22.022], [5.257, 2.078, 18.334], [2.737, 3.846, 19.658], [4.433, 5.554, 22.305], [0.289, 3.802, 22.024], [5.877, 5.559, 23.827], [1.625, 2.014, 19.895], [9.406, 2.101, 20.129], [3.021, 7.306, 21.823], [5.536, 0.308, 22.022], [4.42, 2.055, 22.314], [1.328, 3.761, 18.196], [2.812, 0.352, 19.616], [4.147, 5.53, 20.226], [5.878, 9.053, 23.828], [5.163, 7.463, 14.232], [5.548, 7.306, 22.011], [7.942, 1.162, 14.948], [7.015, 0.307, 23.406], [6.833, 2.112, 19.814], [4.432, 9.056, 22.306], [0.004, 9.248, 18.505], [3.058, 2.057, 23.795], [2.892, 7.482, 19.734], [8.259, 3.795, 21.818], [8.046, 3.76, 19.736], [0.625, 5.558, 23.831], [3.579, 1.209, 17.696], [3.066, 9.057, 23.779], [4.183, 1.972, 20.101], [0.289, 0.308, 22.023], [3.008, 0.318, 21.828], [5.43, 5.54, 18.584], [3.322, 9.967, 15.296], [1.764, 3.801, 23.413], [8.309, 2.056, 23.786], [9.309, 3.812, 18.159], [0.299, 7.305, 22.014], [6.669, 3.768, 17.931], [8.272, 7.306, 21.813], [7.829, 0.3, 19.721], [0.097, 5.419, 18.311], [9.338, 9.093, 20.194], [0.625, 9.051, 23.83], [4.174, 3.912, 18.258], [9.655, 7.379, 18.293], [4.252, 9.078, 20.238], [4.743, 8.883, 12.075], [2.592, -0.181, 16.882], [0.6, 5.953, 16.469], [4.887, 7.14, 12.513], [2.809, 7.17, 15.294], [8.016, 7.286, 14.87], [6.898, 5.478, 19.954], [8.234, 3.96, 15.488], [1.136, 7.416, 15.763], [9.211, 0.32, 18.244], [9.08, 2.423, 15.239], [10.439, 2.126, 16.176], [5.521, 8.519, 16.32], [0.121, 7.9, 14.437], [6.313, 1.627, 14.412], [4.045, 8.397, 15.303], [5.684, 2.514, 15.827], [6.782, 7.195, 18.101], [6.64, 3.969, 16.17], [1.154, 8.828, 16.792], [6.444, 7.154, 15.545]]}, "run_times": ["melt and quench of 2 cells with the learned potential PET-MAD, 64 runs (166 atoms): 2,075 to 5,449 s each on 4 vCPUs (AMD EPYC, Intel Xeon).", "r²SCAN relaxation, 128 runs (166 atoms): 101 to 726 s each on 16 vCPUs (AMD EPYC, Intel Xeon).", "HSE06 single point, 4 runs (166 atoms): 355 to 490 s each on 16 vCPUs (AMD EPYC)."]}